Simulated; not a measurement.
{"formula": "W2Mo6Cr", "space_group": "P-3m1", "property": "plasma frequency and Fermi velocity", "method": {"name": "r²SCAN", "program": "The DFT code and BoltzTraP2 26.3.1", "known_error": "In our tests on 28 metals, its plasma frequencies missed the measured ones by 13% in the median and were mostly too high, most of all in the magnets Fe and FeSn, at 1.7 and 2.6 times the measured."}, "notes": ["The sums over the Fermi surface are at 300 K, without spin–orbit coupling. The plasma frequency is Drude's, unscreened. All electrons are taken to have one mean free path λ, which isn't calculated. Correlations that make electrons heavier are left out.", "These are the figures of the magnetic order that is given, and can change much with that order.", "The remaining notes are on the crystal's structure and ground state.", "r²SCAN puts the magnetic metals Cr, Fe and Co too low in energy beside many of their compounds, so one that has been made can seem unstable, most of all where that element is among its competing phases.", "r²SCAN can give a metal moments that are too large, or that the real one lacks, and can choose the wrong order."], "caution": "Some of these results are doubtful; see the notes after them.", "values": {"plasma_frequency_eV": 4.6, "rms_fermi_velocity_1e5_m_per_s": 4.83, "resistivity_times_mean_free_path_1e-16_ohm_m2": 12.4, "lowest_plasma_frequency_eV": 4.38, "highest_plasma_frequency_eV": 5.0, "resistivity_times_mean_free_path_along_best_axis_1e-16_ohm_m2": 10.7, "resistivity_times_mean_free_path_along_worst_axis_1e-16_ohm_m2": 13.5}, "structure": {"cell": {"a": 4.428, "c": 8.135}, "sites": [["W", "2d", "1/3", "2/3", 0.4427], ["Mo", "2c", 0, 0, 0.3306], ["Mo", "2d", "1/3", "2/3", 0.1087], ["Mo", "2d", "1/3", "2/3", 0.7824], ["Cr", "1a", 0, 0, 0]], "relaxed_in": "r²SCAN", "starting_structure": "a calculated one from the Alexandria database"}, "ground_state": {"method": "r²SCAN", "program": "dft", "energy_above_hull_meV_per_atom": 66, "magnetic_order": "antiferromagnetic"}, "notes_on_the_results": {"notes": ["The plasma frequency is 4.38 eV in the ab plane and 5.00 along c, with a root mean square of 4.60. On their own k-mesh, these sums have 0.53 states per eV and atom at the Fermi level.", "The resistivity times λ is 13.5 × 10⁻¹⁶ Ω m² in the ab plane and 10.7 along c, with a harmonic mean of 12.4.", "A check of the slopes at some points suggests that the interpolation makes the plasma frequency about 3% too low."]}, "run_times": {"this_property": ["r²SCAN single point with band energies, 65 runs (18 atoms, 363 k-points, spin-polarised): from 23 s (bands at 38 k-points) to 1.9 min (bands at 320 k-points) on 16 vCPUs, summing to 71 min.", "BoltzTraP2, band interpolation and Boltzmann transport, 5 runs (18 atoms): from 7 s (20 bands, 38 irreducible k-points) to 29 s (22 bands, 1,554 irreducible k-points) on 4 vCPUs (Intel Xeon), summing to 66 s.", "BoltzTraP2, band interpolation and Boltzmann transport, 2 runs (18 atoms, 22 bands): 2.7 min (4,750 irreducible k-points) and 14 min (13,384 irreducible k-points) on 32 vCPUs.", "Together these used 28 vCPU-hours."]}}